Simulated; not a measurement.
{"formula": "NiRh2Pt", "space_group": "I-4m2", "property": "orbital make-up of the electronic states", "method": {"name": "r²SCAN, with Löwdin's projections of the states", "program": "our DFT code", "known_error": "In our tests on 61 crystals, our DFT code and VASP agreed within 0.05 eV on a centre and 1 point on a share nine times in ten, but another choice of orbitals often changes a share by 10 to 60% of itself, and typically moves a centre by 0.1 eV, or by 0.3 for an early metal's d and 0.7 for a metal's p."}, "notes": ["Our DFT code projects the states on free atoms' orbitals, made orthogonal by Löwdin's method, and our own script averages over energy, so counts and shares are approximate.", "A shell's centre is the mean energy of the middle 80% of its filled states, over all its element's atoms, and its marks are the means around their 10% and 90% points. Its count includes its share of the bonds, so a formally empty shell has one too.", "Energies are from the Fermi level, and states are counted down to −12 eV. A shell may have gaps between its marks, so its centre is a mean and needn't be a level. Weight in a distant band can pull a mark far out, and the centre too.", "Densities of states are of both spins, and are converged to about 5%, except beside narrow peaks and in dips. Those at the Fermi level are averaged over about 0.1 eV, so beside a steep edge they take in its tail.", "The rest of the states lies in shells that aren't named, such as most elements' outer s, or in no orbital, as between the atoms. Most metals' empty p shells aren't projected on, so their neighbours' counts and shares take in part of that weight.", "These states are calculated without spin–orbit coupling, which would split Pt 5d.", "The remaining notes are on the crystal's structure and ground state.", "r²SCAN can give a metal moments that are too large, or that the real one lacks, and can choose the wrong order."], "structure": {"cell": {"a": 3.779, "c": 7.54}, "sites": [["Ni", "2a", 0, 0, 0], ["Rh", "2b", 0, 0, 0.5], ["Rh", "2c", 0, 0.5, 0.25], ["Pt", "2d", 0, 0.5, 0.75]], "relaxed_in": "r²SCAN", "starting_structure": "a calculated one from the Alexandria database"}, "values": {"filled_shells": {"Ni 3d": {"electrons_per_atom": 8.7, "centre_eV": -2.08, "lower_mark_eV": -4.3, "upper_mark_eV": -0.6}, "Rh 4d": {"electrons_per_atom": 8.2, "centre_eV": -3.0, "lower_mark_eV": -5.7, "upper_mark_eV": -0.7}, "Pt 5d": {"electrons_per_atom": 8.9, "centre_eV": -3.97, "lower_mark_eV": -5.9, "upper_mark_eV": -1.1}}, "states_at_the_fermi_level_per_eV_per_atom": 1.23, "mean_states_per_eV_per_atom_in_ranges_from_the_fermi_level": {"−1.5 to 0 eV": 1.48, "−0.3 to 0 eV": 1.13, "0 to 0.3 eV": 1.29, "0 to 1.5 eV": 0.84}, "shares_at_the_fermi_level_percent": {"Rh 4d": 51, "Ni 3d": 27, "Pt 5d": 18, "the rest": 4}, "states_at_the_fermi_level_per_eV_per_atom_of_its_element": {"Ni 3d": 1.32, "Rh 4d": 1.26, "Pt 5d": 0.87}}, "ground_state": {"method": "r²SCAN", "program": "our DFT code", "energy_above_hull_meV_per_atom": 28, "magnetic_order": "ferromagnetic"}, "notes_on_the_results": {"notes": ["Within 1.5 eV of the Fermi level the density of states, per eV and atom and averaged over about 0.1 eV, is highest (1.77) at −1.15 eV. Within 1.5 eV of the Fermi level it is lowest (0.27) at the upper end of that range."]}, "run_times": {"this_property": ["Our DFT code, r²SCAN single point with density of states (4 atoms, 11×11×11 k-mesh, 19×19×19 k-mesh for the density of states, spin-polarised): 39 s on 16 vCPUs (AMD EPYC)."]}}